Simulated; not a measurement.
{"material": "Ni(111) on Mg₂SiO₄(100) (olivine structure)", "family": "metal films on oxides and halides", "design": {"metal": "Ni(111)", "substrate": "Mg2SiO4(100)"}, "interface": "Ni(111) on Mg₂SiO₄(100) (olivine structure)", "metal_structure": "fcc", "model": "A clean film on a clean face, at 0 K. It is strained to a common cell with at least six of its atoms to a layer, and never to a smaller one or a multiple of that, even where the two lattices match, so it usually meets the face at many different sites. The work of adhesion is the work to part them, or twice the metal's surface energy if that is less. The contact angle follows from it by the Young–Dupré equation.", "method": "r²SCAN+rVV10 with PAW at 450 eV, in the DFT code. The learned potential PET-MAD searched for the face's reconstruction and the film's placing, and DFT relaxed the lowest that it found, with the ceramic's lower half held and the film's outer layers rigid. There is no dipole correction. Each material's crystal and surface energy, and an insulator's band edges, were calculated once beforehand, and aren't among this design's timed runs.", "check_against_measurements": {"summary": "The work of adhesion was compared with published wetting, mostly read at second hand (Harding 1970, Ogino 1973, Li 1992, Gladkikh 2015, and others). Nearly all is of liquid drops, whose works were divided by 0.78, the median ratio of the liquids' measured tensions to the calculated surface energies. On 46 pairs, changes were 0.73 J/m² off, against 0.84 for predicting none, but changes of substrate alone were no better than predicting none, and Fe, Co and Ni on silica came out about 1 J/m² too low. So the least change is supported only for a change of metal. A single contact angle, fitted to all pairs, does better, at 0.60. Pairs that reacted in the laboratory were left out, though some are allowed here, such as Ti on MgO. The angle was not scored, and the height and the barrier are unchecked. Three pairs that were found later, on Y₂O₃ and BaTiO₃, were missed by 0.4 to 0.6 J/m², and leave those figures nearly as they are. Only 16 of the listed crystals were compared, so the rest are unchecked, as are films of Sb, Bi and compounds.", "properties": {"work of adhesion": {"bar": "missed, with an error in a change of 0.73 J/m² where at most 0.45 was allowed, and 73% of signs right where 80% were needed", "least_change_taken_as_resolved": "0.8 J/m²"}}, "failed": {"a work of adhesion's change between two substrates": "an error in a change of 0.68 J/m², against a bar of 0.45 and 0.60 for predicting no change"}}, "known_limit": "The work to part is the strained film's, while the metal's surface energy is the unstrained one. The contact angle, the cap on the work of adhesion and any interface energy therefore mix the two, and may be biased where the strain changes the film's area by over 5%, as it does in this cell. The size of that bias wasn't calculated.", "warnings": ["The pair was screened for reactions by a potential with no spin, which can miss this metal's."], "work_of_adhesion_J_per_m2": 1.09, "work_to_part_J_per_m2": 1.09, "work_to_part_before_sides_relax_J_per_m2": 1.55, "work_to_part_by_PET_MAD_J_per_m2": 0.76, "given_back_as_sides_relax_J_per_m2": {"film": 0.3, "ceramic": 0.15}, "contact_angle_degrees": 124, "metal_surface_energy_J_per_m2": 2.47, "ceramic_surface_energy_mean_of_both_faces_J_per_m2": 1.37, "first_layer_above_highest_ceramic_atom_angstrom": 2.19, "first_layer_to_nearest_ceramic_atom": {"Ni–Mg": {"least_angstrom": 2.48, "mean_angstrom": 3.05, "film_atoms": 12, "film_atoms_near_the_least": 3, "near_means_within_angstrom": 0.35}, "Ni–O": {"least_angstrom": 2.0, "mean_angstrom": 3.02, "film_atoms": 12, "film_atoms_near_the_least": 2, "near_means_within_angstrom": 0.35}, "Ni–Si": {"least_angstrom": 3.08, "mean_angstrom": 3.98, "film_atoms": 12, "film_atoms_near_the_least": 2, "near_means_within_angstrom": 0.35}}, "in_the_top_angstrom_of_a_cell_of_the_bare_face": "1 Mg, 2 O and 1 Si", "area_angstrom2": 56.5, "film_principal_strains": [-0.0324, -0.0648], "angle_as_laid_between_film_shortest_in_plane_bond_and_face_shortest_repeat_degrees": 0.0, "k_mesh": [5, 2, 1], "electron_barrier_with_HSE06_edges_eV": 3.76, "ceramic_HSE06_gap_on_its_mesh_eV": 6.75, "barrier_range_over_the_middle_atoms_eV": 0.34, "barrier_definition": "The bulk's HSE06 conduction edge, lined up on the electrostatic potential at the slab's middle atoms, less the slab's r²SCAN+rVV10 Fermi level. The range is the span of those atoms' line-ups. That span is between single sites of a thin, relaxed slab, and isn't the mean's error. In 173 test designs the innermost atoms alone moved the mean by at most about 0.25 eV.", "bulk_HSE06_and_r2SCAN_edges_seconds_on_16_CPUs": 66, "crystals": ["Mg₂SiO₄ is indexed in Pnma, with a = 10.146 Å, b = 5.956 Å, c = 4.743 Å, as DFT relaxed it. It started from the Crystallography Open Database's entry 9014297, which PET-MAD relaxed first."], "structure_relaxed_by_PET_MAD": {"cell_angstrom": [[0.0, 4.743, 0.0], [-11.911, 0.0, 0.0], [0.0, 0.0, 28.36]], "elements": ["Mg", "Mg", "O", "O", "O", "O", "Si", "Si", "O", "O", "O", "O", "Mg", "Mg", "Mg", "Mg", "O", "O", "O", "O", "Si", "Si", "O", "O", "O", "O", "Mg", "Mg", "Mg", "Mg", "O", "O", "O", "O", "Si", "Si", "O", "O", "O", "O", "Mg", "Mg", "Mg", "Mg", "O", "O", "O", "O", "Si", "Si", "O", "O", "O", "O", "Mg", "Mg", "Ni", "Ni", "Ni", "Ni", "Ni", "Ni", "Ni", "Ni", "Ni", "Ni", "Ni", "Ni", "Ni", "Ni", "Ni", "Ni", "Ni", "Ni", "Ni", "Ni", "Ni", "Ni", "Ni", "Ni", "Ni", "Ni", "Ni", "Ni", "Ni", "Ni", "Ni", "Ni", "Ni", "Ni", "Ni", "Ni", "Ni", "Ni", "Ni", "Ni", "Ni", "Ni", "Ni", "Ni", "Ni", "Ni", "Ni", "Ni"], "positions_angstrom": [[-1.492, 2.573, 5.5], [-7.447, 2.573, 5.5], [-3.137, 3.409, 5.678], [-9.093, 3.409, 5.678], [-5.801, 3.409, 5.678], [-11.757, 3.409, 5.678], [-4.469, 2.757, 6.356], [-10.425, 2.757, 6.356], [-4.469, 1.166, 6.511], [-10.424, 1.166, 6.511], [-1.491, 1.255, 6.859], [-7.447, 1.255, 6.859], [-11.864, 0.024, 7.341], [-5.908, 0.024, 7.341], [-3.03, 0.024, 7.342], [-8.986, 0.024, 7.342], [-4.469, 3.463, 7.875], [-10.424, 3.463, 7.875], [-1.491, 3.612, 8.245], [-7.446, 3.612, 8.245], [-1.49, 2.004, 8.363], [-7.446, 2.004, 8.363], [-2.788, 1.299, 9.05], [-8.743, 1.299, 9.05], [-0.193, 1.299, 9.05], [-6.149, 1.299, 9.05], [-4.467, 2.33, 9.618], [-10.422, 2.33, 9.618], [-1.495, 4.698, 10.213], [-7.442, 4.7, 10.217], [-3.17, 3.668, 10.756], [-9.132, 3.675, 10.756], [-5.769, 3.667, 10.755], [-11.713, 3.675, 10.751], [-4.47, 4.372, 11.458], [-10.424, 4.39, 11.452], [-4.469, 1.241, 11.497], [-10.422, 1.255, 11.562], [-1.434, 1.068, 11.944], [-7.501, 1.068, 11.953], [-0.033, 2.396, 12.461], [-5.98, 2.36, 12.473], [-2.957, 2.36, 12.466], [-8.901, 2.399, 12.463], [-4.469, 3.623, 12.945], [-10.424, 3.656, 12.953], [-1.479, 3.498, 13.284], [-7.459, 3.499, 13.292], [-1.519, 0.34, 13.443], [-7.416, 0.342, 13.455], [-2.874, 0.99, 14.038], [-8.736, 1.004, 14.228], [-0.198, 1.005, 14.214], [-6.06, 0.991, 14.045], [-4.467, 0.024, 14.523], [-10.424, 0.003, 14.534], [-14.384, 2.502, 16.726], [-14.389, 4.888, 16.745], [-16.393, 3.679, 16.861], [-18.406, 2.503, 16.754], [-16.394, 6.075, 16.889], [-18.395, 4.885, 16.75], [-20.381, 3.704, 16.712], [-22.366, 2.51, 16.79], [-20.411, 6.062, 16.19], [-22.362, 4.912, 16.976], [-12.4, 3.693, 16.676], [-12.387, 6.053, 16.16], [-12.957, 2.479, 18.677], [-12.95, 4.877, 18.707], [-14.935, 3.682, 18.814], [-16.954, 2.498, 18.873], [-14.945, 6.055, 18.826], [-16.952, 4.868, 18.857], [-18.937, 3.679, 18.791], [-20.904, 2.471, 18.707], [-18.94, 6.052, 18.776], [-20.898, 4.867, 18.805], [-22.902, 3.669, 18.873], [-22.904, 6.07, 18.88], [-11.598, 2.493, 20.859], [-11.598, 4.865, 20.859], [-13.584, 3.679, 20.859], [-15.569, 2.493, 20.859], [-13.584, 6.051, 20.859], [-15.569, 4.865, 20.859], [-17.554, 3.679, 20.859], [-19.539, 2.493, 20.859], [-17.554, 6.051, 20.859], [-19.539, 4.865, 20.859], [-21.524, 3.679, 20.859], [-21.524, 6.051, 20.859], [-14.245, 2.493, 22.86], [-14.245, 4.865, 22.86], [-16.23, 3.679, 22.86], [-18.216, 2.493, 22.86], [-16.23, 6.051, 22.86], [-18.216, 4.865, 22.86], [-20.201, 3.679, 22.86], [-22.186, 2.493, 22.86], [-20.201, 6.051, 22.86], [-22.186, 4.865, 22.86], [-12.26, 3.679, 22.86], [-12.26, 6.051, 22.86]]}, "structure_relaxed_by_DFT": {"cell_angstrom": [[0.0, 4.743, 0.0], [-11.911, 0.0, 0.0], [0.0, 0.0, 28.36]], "elements": ["Mg", "Mg", "O", "O", "O", "O", "Si", "Si", "O", "O", "O", "O", "Mg", "Mg", "Mg", "Mg", "O", "O", "O", "O", "Si", "Si", "O", "O", "O", "O", "Mg", "Mg", "Mg", "Mg", "O", "O", "O", "O", "Si", "Si", "O", "O", "O", "O", "Mg", "Mg", "Mg", "Mg", "O", "O", "O", "O", "Si", "Si", "O", "O", "O", "O", "Mg", "Mg", "Ni", "Ni", "Ni", "Ni", "Ni", "Ni", "Ni", "Ni", "Ni", "Ni", "Ni", "Ni", "Ni", "Ni", "Ni", "Ni", "Ni", "Ni", "Ni", "Ni", "Ni", "Ni", "Ni", "Ni", "Ni", "Ni", "Ni", "Ni", "Ni", "Ni", "Ni", "Ni", "Ni", "Ni", "Ni", "Ni", "Ni", "Ni", "Ni", "Ni", "Ni", "Ni", "Ni", "Ni", "Ni", "Ni", "Ni", "Ni"], "positions_angstrom": [[-1.492, 2.573, 5.5], [-7.447, 2.573, 5.5], [-3.137, 3.409, 5.678], [-9.093, 3.409, 5.678], [-5.801, 3.409, 5.678], [-11.757, 3.409, 5.678], [-4.469, 2.757, 6.356], [-10.425, 2.757, 6.356], [-4.469, 1.166, 6.511], [-10.424, 1.166, 6.511], [-1.491, 1.255, 6.859], [-7.447, 1.255, 6.859], [-11.864, 0.024, 7.341], [-5.908, 0.024, 7.341], [-3.03, 0.024, 7.342], [-8.986, 0.024, 7.342], [-4.469, 3.463, 7.875], [-10.424, 3.463, 7.875], [-1.491, 3.612, 8.245], [-7.446, 3.612, 8.245], [-1.49, 2.004, 8.363], [-7.446, 2.004, 8.363], [-2.788, 1.299, 9.05], [-8.743, 1.299, 9.05], [-0.193, 1.299, 9.05], [-6.149, 1.299, 9.05], [-4.467, 2.33, 9.618], [-10.422, 2.33, 9.618], [-1.493, 4.691, 10.179], [-7.438, 4.692, 10.18], [-3.163, 3.66, 10.758], [-9.124, 3.666, 10.749], [-5.768, 3.66, 10.761], [-11.717, 3.666, 10.75], [-4.465, 4.361, 11.452], [-10.42, 4.373, 11.44], [-4.465, 1.229, 11.523], [-10.42, 1.238, 11.556], [-1.455, 1.054, 11.931], [-7.477, 1.053, 11.935], [-0.031, 2.376, 12.432], [-5.979, 2.353, 12.461], [-2.949, 2.353, 12.458], [-8.896, 2.377, 12.434], [-4.463, 3.609, 12.943], [-10.419, 3.626, 12.937], [-1.47, 3.477, 13.283], [-7.458, 3.477, 13.287], [-1.507, 0.321, 13.42], [-7.417, 0.322, 13.425], [-2.837, 0.973, 14.081], [-8.742, 0.985, 14.185], [-0.176, 0.985, 14.169], [-6.082, 0.971, 14.075], [-4.46, 0.024, 14.485], [-10.414, -0.018, 14.495], [-14.352, 2.528, 16.715], [-14.357, 4.921, 16.724], [-16.364, 3.707, 16.859], [-18.377, 2.525, 16.741], [-16.366, 6.101, 16.888], [-18.366, 4.92, 16.726], [-20.362, 3.73, 16.749], [-22.334, 2.527, 16.838], [-20.393, 6.092, 16.146], [-22.332, 4.942, 16.967], [-12.356, 3.722, 16.696], [-12.345, 6.087, 16.123], [-12.962, 2.502, 18.676], [-12.96, 4.904, 18.701], [-14.938, 3.706, 18.82], [-16.952, 2.522, 18.872], [-14.947, 6.079, 18.838], [-16.95, 4.894, 18.854], [-18.936, 3.707, 18.796], [-20.908, 2.503, 18.76], [-18.943, 6.079, 18.752], [-20.904, 4.892, 18.829], [-22.911, 3.699, 18.884], [-22.907, 6.091, 18.892], [-11.62, 2.515, 20.881], [-11.62, 4.886, 20.881], [-13.606, 3.701, 20.881], [-15.591, 2.515, 20.881], [-13.606, 6.072, 20.881], [-15.591, 4.886, 20.881], [-17.576, 3.701, 20.881], [-19.561, 2.515, 20.881], [-17.576, 6.072, 20.881], [-19.561, 4.886, 20.881], [-21.546, 3.701, 20.881], [-21.546, 6.072, 20.881], [-14.267, 2.515, 22.882], [-14.267, 4.886, 22.882], [-16.253, 3.701, 22.882], [-18.238, 2.515, 22.882], [-16.253, 6.072, 22.882], [-18.238, 4.886, 22.882], [-20.223, 3.701, 22.882], [-22.208, 2.515, 22.882], [-20.223, 6.072, 22.882], [-22.208, 4.886, 22.882], [-12.282, 3.701, 22.882], [-12.282, 6.072, 22.882]]}, "run_times": ["search of a film's placings with PET-MAD (104 atoms): 87 s on 16 vCPUs (AMD EPYC).", "r²SCAN+rVV10 relaxation of a slab (104 atoms): 225 s on 60 vCPUs (AMD EPYC).", "r²SCAN+rVV10 relaxation of a slab, 4 runs (48 to 56 atoms): 100 to 1,089 s each on 16 vCPUs (AMD EPYC, Intel Xeon).", "r²SCAN+rVV10 levels of a slab (104 atoms): 103 s on 60 vCPUs (Intel Xeon)."]}